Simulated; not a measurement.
{"formula": "BaGa2Si2O8", "space_group": "C2/c", "property": "the electronic and static permittivities, Born charges and optical vibrations at Γ", "method": {"name": "the dielectric response, starting from the crystal as relaxed in HSE06", "program": "our DFT code", "run_in": "HSE06", "as_run": ["Our DFT code calculated the response to a field and the vibrations at Γ by perturbation theory in HSE06, for the relaxed crystal. The force constants come from a coarser k-mesh than usual, and are corrected by the change that r²SCAN shows between the two."], "by_quantity": ["birefringence: HSE06, of the electrons alone, at long wavelengths; in size", "refractive index: HSE06, of the electrons alone, at long wavelengths"], "in_general": "Perturbation theory gives the electronic permittivity and, except in most magnets, the Born charges. Where it can't take the ground state's functional, another stands in. Harmonic vibrations give the ions' part. Against measurements, r²SCAN's electronic permittivity was typically 5% off (HSE06's 2%), at worst 31% high or 66% low, and the top frequency 3%. Across 120 crystals, r²SCAN's static permittivity was typically 4% off below 20, and 21% above. Our DFT code gives the electrons' response and force constants. A repeat uses VASP. Our own scripts take slopes where runs give only forces or Berry phases, impose symmetry and sum rules, find the modes, and apply Gonze and Lee's formulas."}, "notes": ["Our DFT code calculated the response to a field and the vibrations at Γ by perturbation theory in HSE06, for the relaxed crystal. The force constants come from a coarser k-mesh than usual, and are corrected by the change that r²SCAN shows between the two."], "structure": {"cell": {"a": 13.527, "b": 13.287, "c": 8.758, "beta": 100.74}, "sites": [["Ba", "8f", 0.1856, 0.251, 0.2141], ["Ga", "8f", 0.0764, 0.125, 0.5349], ["Ga", "8f", 0.1304, 0.4336, 0.8868], ["Si", "8f", 0.0767, 0.362, 0.521], ["Si", "8f", 0.144, 0.0716, 0.9051], ["O", "8f", 0.0444, 0.3677, 0.9918], ["O", "8f", 0.06, 0.1201, 0.9946], ["O", "8f", 0.1073, 0.2502, 0.468], ["O", "8f", 0.1161, 0.4317, 0.3921], ["O", "8f", 0.1336, 0.0493, 0.4009], ["O", "8f", 0.1366, 0.3825, 0.696], ["O", "8f", 0.1433, 0.1184, 0.7344], ["O", "8f", 0.2494, 0.1162, 0.0048]], "relaxed_in": "HSE06", "starting_structure": "a measured one from the Crystallography Open Database"}, "values": {"electronic_permittivity": 2.6, "static_permittivity": 8.0, "refractive_index": 1.612, "birefringence": 0.015, "lowest_optical_vibration_at_Γ_in_cm⁻¹": 46, "highest_vibration_at_Γ_without_the_longitudinal_shift_in_cm⁻¹": 1085, "highest_vibration_at_Γ_with_the_longitudinal_shift_in_cm⁻¹": 1105}, "notes_on_the_results": {"notes": ["Electronic permittivity ε∞, with the ions held: 2.60 along b, and from 2.57 to 2.62 in the plane of a and c, with a mean of 2.60. Well below the gap and above the vibrations, the mean gives a refractive index of 1.612, and the birefringence is 0.015.", "Born charges in e, as means over directions, with their range over an element's sites: Ba +2.67, Ga +2.78 to +2.80, Si +3.11 to +3.15, O −1.91 to −1.72.", "Static permittivity, with the ions free and the cell held: 7.80 along b, and from 6.31 to 9.84 in the plane of a and c, with a mean of 7.99. Of the 5.39 that the ions add to the mean, 1.21 comes from the vibration at 65 cm⁻¹ (kinetic energy 60% Ba, 22% O and 12% Ga). The lowest vibration that adds 0.1 or more is at 46 cm⁻¹ (61% Ba, 20% O and 13% Ga), and adds 0.21. The polar vibrations' mean frequency, weighted by what each adds and taken over inverse squares, is 96 cm⁻¹.", "Optical vibrations at Γ, without the longitudinal shift, run from 46 to 1085 cm⁻¹, and number 153. The lowest one's kinetic energy is 61% Ba, 20% O and 13% Ga, and the highest one's 67% O and 33% Si. With the field that a long polar wave brings, the highest frequency in any direction is 1105 cm⁻¹."]}, "run_times": {"this_calculation": ["Our DFT code, HSE06 DFPT Γ-point phonons with their ground state (52 atoms, 9 k-points): 29 min on 32 vCPUs (AMD EPYC).", "Our DFT code, r²SCAN DFPT Γ-point phonons with their ground state, 2 runs (52 atoms): 2.8 min (9 k-points) and 6.5 min (18 k-points) on 16 vCPUs.", "Our DFT code, HSE06 single point (52 atoms, 4 k-points): 19 s on 16 vCPUs (AMD EPYC).", "Our DFT code, HSE06 DFPT permittivity and Born charges with their ground state (52 atoms, 4 k-points): 11 min on 32 vCPUs (Intel Xeon).", "Together these used 24 vCPU-hours."]}}